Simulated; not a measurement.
{"formula": "NdB6", "space_group": "Pm-3m", "property": "the elastic constants, and the bulk, shear and Young's moduli", "method": {"name": "small strains, starting from the crystal as relaxed in revTPSS", "program": "VASP 6.6.1", "run_in": "revTPSS", "as_run": ["VASP strained the relaxed crystal, in revTPSS."], "in_general": "The cell is strained slightly along each independent direction, its atoms are relaxed, and the elastic constants are read from the stresses, in the ground state's own method and magnetic order. The moduli are Hill's means for a dense polycrystal at 0 K. They say how a perfect crystal gives at first, and nothing of when it yields or breaks. Our DFT code, VASP or ABINIT gives the forces and stresses, and our own scripts fit the constants to them. Outside our DFT code they also relax the atoms, and they correct VASP's stress for its cutoff.", "caveats": ["Our PAW files hold the 4f electrons of Nd in the core, as those of a trivalent ion, so its 4f moments and levels are left out unless a method treats that shell by name."]}, "notes": ["VASP strained the relaxed crystal, in revTPSS."], "caution": "Some of these results are doubtful; see the notes after them.", "values": {"bulk_modulus_in_GPa": 180, "shear_modulus_in_GPa": 115, "Young's_modulus_in_GPa": 284}, "structure": {"cell": {"a": 4.113}, "sites": [["Nd", "1a", 0, 0, 0], ["B", "6f", 0.1993, 0.5, 0.5]], "relaxed_in": "revTPSS", "starting_structure": "a measured one from the Crystallography Open Database"}, "notes_on_the_results": {"notes": ["Elastic constants in GPa (atoms relaxed under strains of about 2%): C₁₁ = 481, C₁₂ = 29.9, C₄₄ = 70.3.", "A polycrystal, by Hill's mean: bulk modulus 180 GPa, shear modulus 115 GPa, Young's modulus 284 GPa, Poisson's ratio 0.24. The crystal is so anisotropic that the mean is only a rough guide, since Reuss's and Voigt's bounds put the shear modulus between 97.1 and 132 GPa."]}, "run_times": {"this_calculation": ["The learned potential PET-OMat, finite-difference Hessian to precondition DFT's relaxation, 2 runs (7 atoms): 11 s each on 4 vCPUs (AMD EPYC).", "VASP, revTPSS relaxation in a fixed cell for the elastic constants, 2 runs (7 atoms, 17×17×17 k-mesh, 3 steps): 5.3 to 14 min each on 16 vCPUs (AMD EPYC).", "Together these used 5.2 vCPU-hours."]}}